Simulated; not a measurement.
{"subject": "A step of wet etching: the Si–N bond of Si(NHSiH₃)₃–NH₂, attacked in water by HF, with 3 further water molecules", "context": "The cluster is a free molecule that stands for one site of silicon nitride, with no lattice to hold it. The etchant is met in dilute HF. Clusters and etchants are crossed systematically, so this needn't be a workable etch, and one step's rate isn't a film's etch rate.", "cluster_smiles": "[SiH3]N[Si:1](N[SiH3])(N[SiH3])[NH2:2]", "etchant_smiles": "[FH:3]", "numbered_atoms": "1 is the centre, 2 leaves it, and 3 or an atom like it attacks. Protons on N, O, S and halogens are free to move, so the names are of the starting forms.", "total_charge": 0, "method": {"search": "A learned potential (OrbMol-v2), with a correction for the solvent that we fitted to DFT, searched at random for the complexes, intermediates and saddles, with protons passing directly or by way of the other molecules. It kept only paths on which the named etchant breaks the named bond, though a water may bind the centre too, and which leave the cluster's other bonds whole. So an attack by another of the molecules, on another bond or on a capping group may be faster. Most of that search ran on a quicker network that we taught to copy the potential, which then refined the lowest. All structures are closed shells, so no path by way of radicals, or of the solid's own electrons and holes, was searched.", "structures_and_vibrations": "B3LYP-D4 in PySCF, in a C-PCM continuum of water with SMD's radii (but at least 2 Å for metals), then converged the lowest candidates, followed each saddle downhill to both its ends by relaxations in short steps, and gave the vibrations, by differences of its forces. Its basis is def2-SVP on H to F, and def2-TZVP on heavier atoms without the main groups' f functions, with diffuse functions on N, chalcogens and halogens. Every structure, vibration and energy here is from DFT or beyond. ", "energies": "Final energies are single points by PySCF, in the def2-TZVPD basis with density fitting, in SMD's continuum of water at 25 °C, with SMD18's radii for Br and I and at least 2 Å for each metal. Elements past Kr have def2's scalar-relativistic core potentials, and there is no other relativity, no spin–orbit coupling and no counterpoise correction. The second continuum is C-PCM, with 1.2 times the van der Waals radii (1.32 Å for H, and at least 2.4 Å for metals) and no surface tensions. The values in a vacuum are on the same structures. There most ions with two or more negative charges don't bind their last electrons, which only the basis holds in. CCSD(T) is a composite estimate of its basis limit in a vacuum, with ωB97M-V's solvation energy added: Hartree–Fock in quadruple zeta, MP2's correlation extrapolated from triple and quadruple zeta (both by PySCF), and Psi4's DLPNO-CCSD(T) less its local MP2 in triple zeta, with its normal cut-offs, but for a tight one on pairs and looser ones on triples. The bases are jun-cc-pV(n+d)Z for H, B to F and Al to Cl, cc-pwCVnZ for the d block, and aug-cc-pwCVnZ less its highest diffuse shell for the heavier p block, with core potentials from Cu on. The d block's outer cores and the heavier p block's d shells are correlated, and other cores are frozen. On 14 small reactions of ours, the local approximation was 0.014 eV (0.6% of their mean size) from canonical CCSD(T) on average, and at most 0.04 eV (3%), and bound every complex a little too weakly.", "charges_and_bond_orders": "Charges, Wiberg's bond orders (both in intrinsic atomic orbitals) and frontier levels are ωB97M-V's in SMD. Atoms are numbered by their lines in that point's own structure, and angles are in degrees.", "free_energies": "A free energy adds to each method's energy the zero-point and thermal terms of a rigid rotor and harmonic oscillator, with Grimme's free-rotor entropy for soft modes, at 1 mol/L. Each state is the lowest arrangement that was found for it, with no symmetry number or entropy of conformers, so values are for one bond. Changes of conformer and of hydrogen bonds, the moves of protons away from an intermediate's centre or within the reactants' and products' complexes, and a metal's uptake of water are all taken to be fast.", "barriers_and_rates": "The barrier is the largest rise in free energy along the path, from the separate reactants, their complex, or any intermediate that is reached before that rise's top. B3LYP-D4, with estimated thermal terms, judges which minima off the path are so reached. But where such a minimum seemed deep enough to raise the barrier, and its way in lay within about 30 kJ/mol of that top, ωB97M-V at 25 °C settles it for all methods. Every method's barrier is along the path that is lowest by ωB97M-V, which needn't be its own lowest. Rates are Eyring's, with no tunnelling or recrossing. The continuum is that of pure water at 25 °C at every temperature, which is a rough stand-in for a hot or concentrated bath, and its own entropy is counted in the energy. Bringing molecules together costs a gas's entropy here, so a barrier from the separate reactants probably grows too fast with temperature, by roughly 15 kJ/mol in 100 K, and these rates give no reliable activation energy."}, "known_errors": "These calculations missed their check against measurements, in every method. On 31 measured rates of molecules in water, ωB97M-V's barriers are 13 kJ/mol (17%) off on average, which is over a hundredfold in rate. It orders 49 of 53 clearly different pairs of molecules' rates rightly, but its differences are about as far off as the measured ones are large. Against 19 etch rates of Si, Ge and their compounds, each taken as one site's barrier, it's 27 kJ/mol (30%) off, and orders only 16 of 21 clear pairs rightly, so it doesn't predict selectivities. Its 22 activation energies are 30 kJ/mol (51%) too low on average. No molecule tested an oxidation, fluoride's attack on Si, or any bond of Si or Ge but Si–O, and nothing tested HfO₂, ZrO₂, a low-k film or any III–V compound but AlN. For Si–N bonds, ωB97M-V's barriers are 38 kJ/mol (40%) too low on average against six etch rates of silicon nitride, and they wrongly make it faster than silica in dilute HF. In our own tests, three new searches in place of the one, with an earlier and less thorough way of following them up, moved 102 barriers by 4 kJ/mol (6%) on average, 13 of them by over 10, and by at most 26. Converging and vibrating the structures again in a triple-zeta basis on every atom moved 21 smaller cases' barriers by 1.2 kJ/mol (1.4%) on average, and by at most 4. The forces leave out the grid's response. Adding it, on a finer grid, moved 34 structures' free energies by 0.3 kJ/mol on average (0.4% of a typical barrier), and by at most 3.", "separate_reactants": {"about": "The zero of every level is the cluster alone at 1 mol/L, and the etchant together with its waters at 1 mol/L, each in the continuum.", "cluster": {"centre": "Si2", "centre's_charge": 1.76, "centre's_neighbours": [{"atoms": "Si2–N1", "group": "NH₂, which leaves", "length_ang": 1.716, "bond_order": 0.82, "charge": -1.05, "hydrogen_bonds_accepted": 0}, {"atoms": "Si2–N3", "group": "NH(Si)", "length_ang": 1.729, "bond_order": 0.73, "charge": -1.2, "hydrogen_bonds_accepted": 0, "angle_from_the_leaving_atom": 116}, {"atoms": "Si2–N5", "group": "NH(Si)", "length_ang": 1.72, "bond_order": 0.76, "charge": -1.19, "hydrogen_bonds_accepted": 0, "angle_from_the_leaving_atom": 109}, {"atoms": "Si2–N7", "group": "NH(Si)", "length_ang": 1.724, "bond_order": 0.75, "charge": -1.2, "hydrogen_bonds_accepted": 0, "angle_from_the_leaving_atom": 110}], "highest_filled_eV": -9.426, "lowest_empty_eV": 0.859}, "etchant_with_its_waters": {"molecules": "HF + 3 H₂O", "highest_filled_eV": -11.694}}, "mechanism": "associative: the centre takes a new group, and the bond breaks afterwards", "lowest_path_found": [{"point": "the reactants' complex", "molecules": "Si₄H₁₅N₄⁺ + F⁻ + 3 H₂O", "free_energy_at_25_C_kJ_per_mol": {"ωB97M-V": 2.5, "PBE0-D3(BJ)": -2.7, "r²SCAN-D4": -3.2, "LC-ωPBE-D3(BJ)": -1.4, "CCSD(T)": 6.8, "ωB97M-V in C-PCM": 9.1}, "energy_without_thermal_terms_by_ωB97M-V_kJ_per_mol": -58.9, "centre": "Si3", "centre's_charge": 1.77, "centre's_neighbours": [{"atoms": "Si3–N8", "group": "NH₃, which leaves", "length_ang": 1.821, "bond_order": 0.58, "charge": -0.81, "hydrogen_bonds_accepted": 0}, {"atoms": "Si3–N2", "group": "NH(Si)", "length_ang": 1.695, "bond_order": 0.83, "charge": -1.2, "hydrogen_bonds_accepted": 0, "angle_from_the_leaving_atom": 108}, {"atoms": "Si3–N4", "group": "NH(Si)", "length_ang": 1.701, "bond_order": 0.81, "charge": -1.19, "hydrogen_bonds_accepted": 0, "angle_from_the_leaving_atom": 106}, {"atoms": "Si3–N6", "group": "NH(Si)", "length_ang": 1.701, "bond_order": 0.81, "charge": -1.19, "hydrogen_bonds_accepted": 0, "angle_from_the_leaving_atom": 108}]}, {"point": "saddle 1", "what": "Between the two ends of its descents, Si3–F9 forms.", "unstable_mode_per_cm": "96i", "that_mode_mostly_changes": ["Si3–F9"], "free_energy_at_25_C_kJ_per_mol": {"ωB97M-V": 16.1, "PBE0-D3(BJ)": 22.8, "r²SCAN-D4": 13.8, "LC-ωPBE-D3(BJ)": 19.7, "CCSD(T)": 23.2, "ωB97M-V in C-PCM": 24.3}, "energy_without_thermal_terms_by_ωB97M-V_kJ_per_mol": -54.1, "centre": "Si3", "centre's_charge": 1.75, "centre's_neighbours": [{"atoms": "Si3–N8", "group": "NH₃, which leaves", "length_ang": 1.852, "bond_order": 0.55, "charge": -0.78, "hydrogen_bonds_accepted": 0}, {"atoms": "Si3–N2", "group": "NH(Si)", "length_ang": 1.708, "bond_order": 0.82, "charge": -1.16, "hydrogen_bonds_accepted": 0, "angle_from_the_leaving_atom": 114}, {"atoms": "Si3–N4", "group": "NH(Si)", "length_ang": 1.709, "bond_order": 0.81, "charge": -1.18, "hydrogen_bonds_accepted": 0, "angle_from_the_leaving_atom": 112}, {"atoms": "Si3–N6", "group": "NH(Si)", "length_ang": 1.746, "bond_order": 0.73, "charge": -1.19, "hydrogen_bonds_accepted": 0, "angle_from_the_leaving_atom": 98}, {"atoms": "Si3–F9", "group": "F", "length_ang": 2.316, "bond_order": 0.16, "charge": -0.65, "hydrogen_bonds_accepted": 2, "angle_from_the_leaving_atom": 77}]}, {"point": "intermediate 1", "what": "an adduct", "molecules": "Si₄H₁₅N₄F + 3 H₂O", "free_energy_at_25_C_kJ_per_mol": {"ωB97M-V": -44.1, "PBE0-D3(BJ)": -36.7, "r²SCAN-D4": -46.3, "LC-ωPBE-D3(BJ)": -39.4, "CCSD(T)": -42.8, "ωB97M-V in C-PCM": -37.8}, "energy_without_thermal_terms_by_ωB97M-V_kJ_per_mol": -118.2, "centre": "Si3", "centre's_charge": 1.74, "centre's_neighbours": [{"atoms": "Si3–N8", "group": "NH₃, which leaves", "length_ang": 1.991, "bond_order": 0.44, "charge": -0.77, "hydrogen_bonds_accepted": 0}, {"atoms": "Si3–N2", "group": "NH(Si)", "length_ang": 1.734, "bond_order": 0.76, "charge": -1.18, "hydrogen_bonds_accepted": 0, "angle_from_the_leaving_atom": 90}, {"atoms": "Si3–N4", "group": "NH(Si)", "length_ang": 1.74, "bond_order": 0.75, "charge": -1.18, "hydrogen_bonds_accepted": 0, "angle_from_the_leaving_atom": 90}, {"atoms": "Si3–N6", "group": "NH(Si)", "length_ang": 1.763, "bond_order": 0.7, "charge": -1.16, "hydrogen_bonds_accepted": 1, "angle_from_the_leaving_atom": 90}, {"atoms": "Si3–F9", "group": "F", "length_ang": 1.747, "bond_order": 0.43, "charge": -0.61, "hydrogen_bonds_accepted": 0, "angle_from_the_leaving_atom": 179}]}, {"point": "saddle 2", "what": "Between the two ends of its descents, Si3–N8 breaks.", "unstable_mode_per_cm": "84i", "that_mode_mostly_changes": ["Si3–N8"], "free_energy_at_25_C_kJ_per_mol": {"ωB97M-V": -23.0, "PBE0-D3(BJ)": -12.5, "r²SCAN-D4": -21.5, "LC-ωPBE-D3(BJ)": -13.5, "CCSD(T)": -20.0, "ωB97M-V in C-PCM": -18.8}, "energy_without_thermal_terms_by_ωB97M-V_kJ_per_mol": -79.3, "centre": "Si3", "centre's_charge": 1.81, "centre's_neighbours": [{"atoms": "Si3–N8", "group": "NH₃, which leaves", "length_ang": 2.736, "bond_order": 0.12, "charge": -0.83, "hydrogen_bonds_accepted": 0}, {"atoms": "Si3–N2", "group": "NH(Si)", "length_ang": 1.705, "bond_order": 0.8, "charge": -1.18, "hydrogen_bonds_accepted": 0, "angle_from_the_leaving_atom": 80}, {"atoms": "Si3–N4", "group": "NH(Si)", "length_ang": 1.708, "bond_order": 0.79, "charge": -1.19, "hydrogen_bonds_accepted": 0, "angle_from_the_leaving_atom": 83}, {"atoms": "Si3–N6", "group": "NH(Si)", "length_ang": 1.726, "bond_order": 0.76, "charge": -1.17, "hydrogen_bonds_accepted": 1, "angle_from_the_leaving_atom": 78}, {"atoms": "Si3–F9", "group": "F", "length_ang": 1.666, "bond_order": 0.54, "charge": -0.6, "hydrogen_bonds_accepted": 0, "angle_from_the_leaving_atom": 171}]}, {"point": "the products' complex", "molecules": "Si₄H₁₃N₃OF⁻ + NH₄⁺ + 2 H₂O", "free_energy_at_25_C_kJ_per_mol": {"ωB97M-V": -49.0, "PBE0-D3(BJ)": -42.7, "r²SCAN-D4": -56.0, "LC-ωPBE-D3(BJ)": -44.8, "CCSD(T)": -44.5, "ωB97M-V in C-PCM": -46.3}, "energy_without_thermal_terms_by_ωB97M-V_kJ_per_mol": -126.3, "centre": "Si3", "centre's_charge": 1.77, "centre's_neighbours": [{"atoms": "Si3–N8", "group": "NH₄, which leaves", "length_ang": 3.66, "bond_order": 0, "charge": -0.61, "hydrogen_bonds_accepted": 0}, {"atoms": "Si3–N2", "group": "NH(Si)", "length_ang": 1.777, "bond_order": 0.67, "charge": -1.17, "hydrogen_bonds_accepted": 1}, {"atoms": "Si3–N4", "group": "NH(Si)", "length_ang": 1.749, "bond_order": 0.73, "charge": -1.18, "hydrogen_bonds_accepted": 0}, {"atoms": "Si3–N6", "group": "NH(Si)", "length_ang": 1.746, "bond_order": 0.73, "charge": -1.18, "hydrogen_bonds_accepted": 0}, {"atoms": "Si3–F9", "group": "F", "length_ang": 1.806, "bond_order": 0.38, "charge": -0.63, "hydrogen_bonds_accepted": 0}, {"atoms": "Si3–O10", "group": "OH", "length_ang": 1.773, "bond_order": 0.56, "charge": -0.9, "hydrogen_bonds_accepted": 1}]}], "barrier": {"at_25_C_kJ_per_mol": {"ωB97M-V": 21.1, "PBE0-D3(BJ)": 25.5, "r²SCAN-D4": 24.9, "LC-ωPBE-D3(BJ)": 25.9, "CCSD(T)": 23.2, "ωB97M-V in C-PCM": 24.3}, "range_over_the_methods_kJ_per_mol": 4.8, "that_range_as_percent_of_ωB97M-V's_barrier": 23, "by_ωB97M-V_it_runs": "from intermediate 1 to saddle 2", "its_parts_by_ωB97M-V_kJ_per_mol": {"energy_in_a_vacuum": 10.4, "the_continuum": 28.5, "zero_point_energy": -11.8, "thermal_enthalpy": 3.9, "minus_T_times_entropy": -9.9}, "the_same_rise_by_the_structures'_B3LYP-D4_kJ_per_mol": 17.7}, "rates": [{"celsius": 25, "barrier_by_ωB97M-V_kJ_per_mol": 21.1, "log10_of_the_rate_per_second_with_1_mol_per_L_of_etchant": {"ωB97M-V": 9.1, "PBE0-D3(BJ)": 8.3, "r²SCAN-D4": 8.4, "LC-ωPBE-D3(BJ)": 8.2, "CCSD(T)": 8.7, "ωB97M-V in C-PCM": 8.5}}, {"celsius": 80, "barrier_by_ωB97M-V_kJ_per_mol": 26.4, "log10_of_the_rate_per_second_with_1_mol_per_L_of_etchant": {"ωB97M-V": 9.0, "PBE0-D3(BJ)": 8.0, "r²SCAN-D4": 9.3, "LC-ωPBE-D3(BJ)": 8.4, "CCSD(T)": 7.9, "ωB97M-V in C-PCM": 7.7}}], "net_reaction": {"about": "That bond's reaction with the neutral reagent, between separate molecules in the continuum with no explicit water, each at 1 mol/L but for water, which is pure. Against eight measured equilibria, ωB97M-V's net reactions are 28 kJ/mol (109%) too favourable for the four in which HF replaces a borate's OH, and 6 (47%) off on average for the rest. Against the NBS tables (Wagman et al., J. Phys. Chem. Ref. Data 11, Suppl. 2, 1982), ωB97M-V in SMD hydrates a lone HF 14 kJ/mol (43%) too weakly, and a water 4 kJ/mol (16%) too strongly, which by itself makes the side with HF too high.", "smiles": "F + N[Si](N[SiH3])(N[SiH3])N[SiH3] >> F[Si](N[SiH3])(N[SiH3])N[SiH3] + N", "free_energy_at_25_C_kJ_per_mol": {"ωB97M-V": -90.6, "PBE0-D3(BJ)": -86.0, "r²SCAN-D4": -94.6, "LC-ωPBE-D3(BJ)": -86.3, "CCSD(T)": -90.5, "ωB97M-V in C-PCM": -92.6}, "energy_without_thermal_terms_by_ωB97M-V_kJ_per_mol": -89.8}, "starts_in_the_search": 10013, "series": ["Si–NH₂, with NH₂ or NHSiH₃ on the centre, in which what changes is the number of NHSiH₃ groups on the centre", "Si(NHSiH₃)₃–NH₂ with each etchant"], "structures_ang": {"the separate cluster": ["N -1.683 1.967 0.838", "Si -0.598 0.756 0.290", "N 0.693 1.296 -0.725", "Si 1.184 0.576 -2.216", "N 0.126 0.011 1.661", "Si 1.791 -0.418 1.836", "N -1.451 -0.433 -0.621", "Si -1.485 -2.130 -0.303", "H -1.323 2.717 1.427", "H -2.371 2.342 0.186", "H 1.184 2.150 -0.459", "H 2.419 1.266 -2.667", "H 1.474 -0.873 -2.068", "H 0.166 0.707 -3.294", "H -0.473 -0.176 2.466", "H 2.691 0.764 1.925", "H 2.274 -1.250 0.705", "H 1.926 -1.196 3.094", "H -2.026 -0.116 -1.403", "H -2.265 -2.776 -1.390", "H -2.129 -2.464 0.996", "H -0.123 -2.722 -0.276"], "the reactants' complex": ["Si -1.180 3.192 -0.736", "N -0.635 1.556 -0.901", "Si -0.646 0.354 0.294", "N 0.925 -0.061 0.794", "Si 2.402 0.760 0.396", "N -1.615 0.781 1.626", "Si -1.050 1.137 3.230", "N -1.347 -1.155 -0.448", "F 0.099 -1.784 -2.552", "O 0.757 0.584 -3.371", "O -0.181 -3.259 1.109", "O 1.643 -3.088 -0.929", "H -2.655 3.280 -0.572", "H -0.564 3.861 0.438", "H -0.791 3.916 -1.970", "H -0.201 1.314 -1.805", "H 1.034 -0.917 1.341", "H 3.472 0.183 1.244", "H 2.783 0.595 -1.031", "H 2.283 2.214 0.664", "H -2.623 0.863 1.483", "H -2.210 1.642 4.002", "H -0.502 -0.064 3.911", "H 0.017 2.168 3.210", "H -1.187 -1.975 0.175", "H -0.846 -1.398 -1.358", "H -2.353 -1.092 -0.642", "H 1.677 0.723 -3.102", "H 0.547 -0.350 -3.085", "H 0.511 -3.316 0.401", "H -0.576 -4.143 1.151", "H 1.090 -2.608 -1.610", "H 1.921 -3.911 -1.357"], "saddle 1": ["Si 1.633 -0.514 2.654", "N 0.214 -0.974 1.771", "Si -0.448 -0.333 0.334", "N -0.668 1.346 0.103", "Si -2.154 2.114 -0.335", "N -2.085 -0.940 0.301", "Si -3.230 -1.047 1.588", "N 0.169 -1.160 -1.204", "F 1.753 0.379 0.221", "O 3.112 -1.582 -0.832", "O 2.233 2.055 -1.717", "O 0.356 0.807 -3.259", "H 1.438 -1.120 4.004", "H 1.765 0.947 2.861", "H 2.913 -1.069 2.151", "H -0.352 -1.690 2.225", "H 0.161 1.936 0.122", "H -1.845 3.551 -0.555", "H -2.744 1.566 -1.583", "H -3.194 2.022 0.721", "H -2.436 -1.271 -0.600", "H -2.863 -0.074 2.646", "H -4.595 -0.748 1.084", "H -3.276 -2.396 2.220", "H -0.423 -1.948 -1.488", "H 0.200 -0.489 -2.009", "H 2.752 -0.803 -0.336", "H 1.131 -1.524 -1.102", "H 3.392 -2.207 -0.146", "H 2.115 1.431 -0.951", "H 3.151 1.940 -2.004", "H 1.079 1.309 -2.805", "H 0.748 0.485 -4.084"], "intermediate 1": ["Si -0.283 1.946 1.937", "N 0.033 0.385 1.287", "Si -0.727 -0.320 -0.104", "N -2.122 -1.348 0.050", "Si -3.766 -0.833 0.134", "N -0.069 0.027 -1.702", "Si -0.859 1.052 -2.862", "N 0.472 -1.904 0.037", "F -1.769 1.074 -0.252", "O 2.502 -0.992 2.708", "O 2.379 1.424 -1.138", "O 3.271 -0.847 0.071", "H -0.026 3.058 0.982", "H -1.668 2.122 2.449", "H 0.642 2.133 3.090", "H 0.782 -0.123 1.762", "H -1.985 -2.351 0.156", "H -4.592 -2.055 0.341", "H -4.045 0.090 1.266", "H -4.254 -0.170 -1.103", "H 1.484 1.031 -1.295", "H -0.149 0.859 -4.155", "H -2.292 0.732 -3.086", "H -0.756 2.486 -2.498", "H 0.359 -2.386 0.934", "H 0.287 -2.602 -0.690", "H 2.228 2.150 -0.514", "H 3.062 0.019 -0.362", "H 2.878 -0.911 1.801", "H 2.894 -0.261 3.207", "H 1.470 -1.652 -0.035", "H 0.485 -0.710 -2.140", "H 4.132 -1.124 -0.275"], "saddle 2": ["Si -0.370 2.165 1.731", "N -0.347 0.598 1.002", "Si -1.148 0.120 -0.425", "N -2.302 -1.109 -0.152", "Si -2.828 -1.693 1.388", "N -0.382 0.103 -1.972", "Si -0.881 1.039 -3.356", "N 0.618 -1.952 -0.155", "F -2.025 1.515 -0.670", "O 3.555 -0.110 0.573", "O 2.215 1.339 -1.338", "O 1.854 -0.867 2.603", "H 0.115 3.233 0.816", "H -1.727 2.562 2.188", "H 0.530 2.116 2.911", "H 0.318 -0.052 1.429", "H -2.624 -1.632 -0.966", "H -1.759 -2.410 2.135", "H -3.295 -0.581 2.254", "H -3.949 -2.638 1.158", "H 1.332 0.941 -1.515", "H -0.071 0.573 -4.508", "H -2.319 0.872 -3.690", "H -0.625 2.482 -3.134", "H 0.438 -2.676 -0.853", "H 1.616 -1.735 -0.199", "H 2.019 2.222 -0.987", "H 2.485 -0.598 1.892", "H 3.954 -0.861 0.109", "H 3.067 0.395 -0.125", "H 0.456 -2.385 0.756", "H 0.100 -0.764 -2.204", "H 1.980 -0.212 3.305"], "the products' complex": ["Si -1.748 1.391 2.065", "N -1.440 0.330 0.730", "Si -0.331 0.708 -0.606", "N -0.629 2.121 -1.594", "Si -0.051 3.718 -1.331", "N 1.166 -0.184 -0.698", "Si 2.648 0.178 0.089", "N 0.094 -1.801 2.025", "F 0.499 1.814 0.555", "O -1.114 -0.414 -1.733", "O 1.002 -3.611 0.105", "O -0.641 -3.011 -1.964", "H -3.003 0.918 2.714", "H -1.956 2.815 1.697", "H -0.677 1.331 3.092", "H -2.242 -0.241 0.463", "H -1.086 1.959 -2.489", "H 1.432 3.835 -1.263", "H -0.593 4.381 -0.116", "H -0.489 4.537 -2.499", "H -0.464 -1.051 1.539", "H 3.637 -0.849 -0.345", "H 2.576 0.099 1.575", "H 3.227 1.505 -0.248", "H 0.890 -1.369 2.507", "H -0.494 -2.273 2.719", "H 0.445 -2.500 1.324", "H 1.178 -0.996 -1.311", "H -2.036 -0.205 -1.934", "H 0.847 -4.538 0.339", "H 0.418 -3.438 -0.681", "H -0.237 -3.131 -2.836", "H -0.826 -2.029 -1.892"]}, "run_times": ["search by a learned potential (OrbMol-v2) plus a model of solvation (33 atoms): 915 s on 32 vCPUs (AMD EPYC).", "convergence of saddles, with the descents to their ends, by B3LYP-D4 in C-PCM water, in PySCF, 2 runs (33 atoms): 1,013 to 1,294 s each on 16 vCPUs (AMD EPYC).", "relaxation of the lowest candidates by B3LYP-D4 in C-PCM water, in PySCF, 3 runs (33 atoms): 509 to 691 s each on 16 vCPUs (AMD EPYC, Intel Xeon).", "vibrations by B3LYP-D4 in C-PCM water, in PySCF, 5 runs (33 atoms): 870 to 1,196 s each on 32 vCPUs (AMD EPYC, Intel Xeon).", "search by a learned potential (OrbMol-v2) plus a model of solvation, 3 runs (11 to 22 atoms): 217 to 445 s each on 16 vCPUs (AMD EPYC, Intel Xeon).", "relaxation of the lowest candidates by B3LYP-D4 in C-PCM water, in PySCF, 2 runs (20 to 22 atoms): 279 to 413 s each on 8 vCPUs (AMD EPYC).", "vibrations by B3LYP-D4 in C-PCM water, in PySCF, 2 runs (20 to 22 atoms): 279 to 444 s each on 16 vCPUs (AMD EPYC).", "relaxation of the lowest candidates by B3LYP-D4 in C-PCM water, in PySCF, 3 runs (2 to 11 atoms): 12 to 117 s each on 4 vCPUs (AMD EPYC, Intel Xeon).", "vibrations by B3LYP-D4 in C-PCM water, in PySCF, 3 runs (2 to 11 atoms): 7 to 113 s each on 4 vCPUs (AMD EPYC).", "search by a learned potential (OrbMol-v2) plus a model of solvation, 2 runs (2 to 4 atoms): 11 to 14 s each on 4 vCPUs (AMD EPYC).", "def2-TZVPD single points in PySCF, in four functionals in SMD water, and in ωB97M-V also in C-PCM and a vacuum, 5 runs (33 atoms): 590 to 869 s each on 8 vCPUs (AMD EPYC, Intel Xeon).", "def2-TZVPD single points in PySCF, in four functionals in SMD water, and in ωB97M-V also in C-PCM and a vacuum, 5 runs (2 to 22 atoms): 11 to 417 s each on 4 vCPUs (AMD EPYC)."]}